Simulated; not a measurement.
{"formula": "CrAs3", "space_group": "Im-3", "property": "relaxed structure and formation energy", "method": {"name": "r²SCAN", "program": "dft", "known_error": "On magnetic metals in our tests, it missed measured formation enthalpies by 0.08 eV per atom and volumes by 2% on average. Its competing phases and elements may have used any of our builds. Put on one zero, their energies agreed within 0.13 meV per atom in nine of ten, but about one magnetic run in fifty ended in another state."}, "notes": ["A learned potential took the relaxation's first steps, and DFT finished it. No distortion of lower symmetry was looked for, except any that an order of spins or orbitals brings, so the crystal may be unstable against one.", "The hull is built from a list of measured and predicted phases of these elements, in the same method. Most of those were relaxed by a learned potential and then loosely by DFT, which in a few left the potential's cell as it was.", "In our tests the cohesive energies of 22 transition metals missed by 0.4 eV per atom on average, and a compound carries its elements' errors in proportion.", "The states at the Fermi level are averaged over about 0.1 eV.", "Our list of phases has no other structure of this formula, so none was compared.", "r²SCAN puts the magnetic metals Cr, Fe and Co too low in energy beside many of their compounds, so one that has been made can seem unstable, most of all where that element is among its competing phases. In our tests, the formation energies of CoSb, Co₂P, Zr₂Co, HfCo₂, FeGe, FeSi and Cr₃Si lay about 0.1 to 0.2 eV per atom above measured ones, but those of Pt's alloys with Cr or Fe (CrPt₃, FePt, FePt₃ and Fe₃Pt) lay about as far below.", "r²SCAN can give a metal moments that are too large, or that the real one lacks, and can choose the wrong order."], "structure": {"cell": {"a": 8.664}, "sites": [["Cr", "8c", 0.25, 0.25, 0.25], ["As", "24g", 0, 0.1416, 0.3537]], "relaxed_in": "r²SCAN", "before_relaxation": {"source": "a calculated one, made by putting other elements into a structure from the Materials Project or the Crystallography Open Database and relaxing it with the learned potential PET-OMat", "space_group": "Im-3", "cell": {"a": 8.68}, "sites": [["Cr", "8c", 0.25, 0.25, 0.25], ["As", "24g", 0, 0.1439, 0.3521]]}}, "values": {"formation_energy_eV_per_atom": -0.206, "energy_above_hull_meV_per_atom": 1, "cohesive_energy_eV_per_atom": 3.23, "band_gap_eV": 0.0, "states_at_fermi_level_per_eV_per_atom": 0.12, "unenhanced_sommerfeld_coefficient_mJ_per_K2_per_mol_of_atoms": 0.29, "density_g_per_cm3": 5.65, "volume_Å3_per_atom": 20.32, "magnetic_order": "ferromagnetic", "kind_of_order_is_decided_in_this_method": true, "net_moment_μB_per_formula_unit": 2.98, "dimensions_of_bonding": 3, "is_polar": false, "nearest_neighbours_Å": {"As–As": 2.45, "Cr–As": 2.53}, "neighbours": {"Cr": "6 As at 2.53 Å [CrAs₆ octahedron, angles 83 to 97°]", "As": "2 As at 2.45 and 2.54 Å and 2 Cr at 2.53 Å"}, "lowest_mixture_of_other_formulas": [{"formula": "CrAs2", "space_group": "Pnnm", "share_of_atoms": 0.75, "formation_energy_eV_per_atom": -0.276, "structure_is_by_analogy": true}, {"formula": "As", "share_of_atoms": 0.25}], "energy_above_that_mixture_meV_per_atom": 1}, "notes_on_the_results": {"notes": ["Through its 6 As, Cr shares corners with 6 Cr (Cr–As–Cr 118°).", "The formation energy is relative to antiferromagnetic bcc Cr and black As (not its usual form).", "Its electrons could fill whole bands, but these overlap the next by at least 0.86 eV."]}, "run_times": {"relaxation_and_ground_state": ["The learned potential PET-OMat, first guess at the structure, which DFT may not use (16 atoms): 7 s on 4 vCPUs (AMD EPYC).", "r²SCAN single point, 5 runs (16 atoms): from 8 s (3×3×3 k-mesh, spin-polarised) to 42 s (128 k-points, spin-polarised, light settings) on 4 vCPUs, summing to 1.8 min.", "r²SCAN single point, 7 runs (spin-polarised): from 12 s (16 atoms, 256 k-points) to 58 s (32 atoms, 128 k-points) on 16 vCPUs (AMD EPYC), summing to 3.2 min.", "r²SCAN relaxation, 3 runs (spin-polarised): from 15 s (16 atoms, 5×5×5 k-mesh, 5 steps) to 45 s (32 atoms, 60 k-points, 4 steps) on 16 vCPUs (AMD EPYC), summing to 92 s.", "r²SCAN single point with band energies (16 atoms, 256 k-points, bands at 59 k-points, spin-polarised): 21 s on 16 vCPUs (AMD EPYC).", "Together these used 88 vCPU-minutes."]}}